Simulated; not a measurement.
{"formula": "Ba6O3NF2", "space_group": "C2/m", "property": "plasma frequency and Fermi velocity", "method": {"name": "r²SCAN", "program": "The DFT code and BoltzTraP2 26.3.1", "known_error": "In our tests on 28 metals, its plasma frequencies missed the measured ones by 13% in the median and were mostly too high, most of all in the magnets Fe and FeSn, at 1.7 and 2.6 times the measured."}, "notes": ["BoltzTraP2 interpolated the bands from 654 irreducible k-points. The sums over the Fermi surface are at 300 K, without spin–orbit coupling. The plasma frequency is Drude's, unscreened. All electrons are taken to have one mean free path λ, which isn't calculated. Correlations that make electrons heavier are left out."], "structure": {"cell": {"a": 6.829, "b": 11.854, "c": 6.844, "beta": 109.73}, "sites": [["Ba", "4i", 0.2621, 0, 0.7533], ["Ba", "8j", 0.2461, 0.3401, 0.7629], ["O", "2a", 0, 0, 0], ["O", "4g", 0, 0.3408, 0], ["N", "2d", 0, 0.5, 0.5], ["F", "4h", 0, 0.1692, 0.5]], "relaxed_in": "r²SCAN", "starting_structure": "a calculated one from the Alexandria database"}, "values": {"plasma_frequency_eV": 2.73, "rms_fermi_velocity_1e5_m_per_s": 5.66, "resistivity_times_mean_free_path_1e-16_ohm_m2": 38.1, "lowest_plasma_frequency_eV": 2.56, "highest_plasma_frequency_eV": 2.96, "resistivity_times_mean_free_path_along_best_axis_1e-16_ohm_m2": 32.9, "resistivity_times_mean_free_path_along_worst_axis_1e-16_ohm_m2": 42.8}, "ground_state": {"method": "r²SCAN", "program": "dft", "energy_above_hull_meV_per_atom": 51, "magnetic_order": "none"}, "notes_on_the_results": {"notes": ["The plasma frequency is 2.96 eV at 13° from [101], 2.65 along b and 2.56 at 13° from [10−1], with a root mean square of 2.73. On their own k-mesh, these sums have 0.19 states per eV and atom at the Fermi level.", "The resistivity times λ is 32.9 × 10⁻¹⁶ Ω m² at 14° from [101], 39.9 along b and 42.8 at 14° from [10−1], with a harmonic mean of 38.1.", "The remaining notes are on the crystal's structure and ground state.", "The ground state's Fermi level lies about 0.7 eV above a gap of about 1.1 eV, with 1 electron between them for every 12 atoms."]}, "run_times": {"this_property": ["r²SCAN single point with band energies, 5 runs (12 atoms, 192 k-points): from 14 s (bands at 94 k-points) to 33 s (bands at 654 k-points) on 16 vCPUs (AMD EPYC), summing to 1.8 min.", "BoltzTraP2, band interpolation and Boltzmann transport, 3 runs (12 atoms, 3 bands): from 3 s (94 irreducible k-points) to 3 s (654 irreducible k-points) on 4 vCPUs (Intel Xeon), summing to 9 s.", "Together these used 30 vCPU-minutes."]}}